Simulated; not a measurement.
{"formula": "NiRh2Sn4", "space_group": "C2/m", "property": "plasma frequency and Fermi velocity", "method": {"name": "r²SCAN", "program": "The DFT code and BoltzTraP2 26.3.1", "known_error": "In our tests on 28 metals, its plasma frequencies missed the measured ones by 13% in the median and were mostly too high, most of all in the magnets Fe and FeSn, at 1.7 and 2.6 times the measured."}, "notes": ["BoltzTraP2 interpolated the bands from 1130 irreducible k-points. The sums over the Fermi surface are at 300 K, without spin–orbit coupling. The plasma frequency is Drude's, unscreened. All electrons are taken to have one mean free path λ, which isn't calculated. Correlations that make electrons heavier are left out."], "values": {"plasma_frequency_eV": 4.2, "rms_fermi_velocity_1e5_m_per_s": 5.84, "resistivity_times_mean_free_path_1e-16_ohm_m2": 17.0, "lowest_plasma_frequency_eV": 3.23, "highest_plasma_frequency_eV": 4.65, "resistivity_times_mean_free_path_along_best_axis_1e-16_ohm_m2": 14.1, "resistivity_times_mean_free_path_along_worst_axis_1e-16_ohm_m2": 27.9}, "structure": {"cell": {"a": 13.196, "b": 3.591, "c": 6.486, "beta": 117.8}, "sites": [["Ni", "2a", 0, 0, 0], ["Rh", "4i", 0.2469, 0, 0.2927], ["Sn", "4i", 0.0982, 0, 0.4561], ["Sn", "4i", 0.3642, 0, 0.0422]], "relaxed_in": "r²SCAN", "starting_structure": "a calculated one from the Alexandria database"}, "ground_state": {"method": "r²SCAN", "program": "dft", "energy_above_hull_meV_per_atom": 93, "magnetic_order": "none"}, "notes_on_the_results": {"notes": ["The plasma frequency is 4.65 eV along b, 4.57 at 6° from c and 3.23 at 6° from the normal to the bc plane, with a root mean square of 4.20. On their own k-mesh, these sums have 0.38 states per eV and atom at the Fermi level.", "The resistivity times λ is 14.1 × 10⁻¹⁶ Ω m² along b, 14.4 along c and 27.9 normal to the bc plane, with a harmonic mean of 17.0."]}, "run_times": {"this_property": ["r²SCAN single point with band energies, 5 runs (7 atoms, 384 k-points): from 7 s (bands at 320 k-points) to 30 s (bands at 1,130 k-points) on 16 vCPUs, summing to 97 s.", "BoltzTraP2, band interpolation and Boltzmann transport, 3 runs (7 atoms, 4 bands): from 8 s (152 irreducible k-points) to 11 s (1,130 irreducible k-points) on 4 vCPUs (AMD EPYC), summing to 27 s.", "Together these used 28 vCPU-minutes."]}}